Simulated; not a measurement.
{"formula": "PdPt2Ag", "space_group": "R-3m", "property": "relaxed structure and formation energy", "method": {"name": "r²SCAN", "program": "dft", "known_error": "On alloys and other crystals with few anions or none in our tests, it missed measured formation enthalpies by 0.05 eV per atom and volumes by 1.5% on average. Its competing phases and elements may have used any of our builds. Put on one zero, their energies agreed within 0.13 meV per atom in nine of ten, but about one magnetic run in fifty ended in another state."}, "notes": ["A learned potential took the relaxation's first steps, and DFT finished it. No distortion of lower symmetry was looked for, except any that an order of spins or orbitals brings, so the crystal may be unstable against one.", "The values with spin–orbit coupling rest on a further run, with no atom moved and the spins started along c. All the others leave it out.", "The hull is built from a list of measured and predicted phases of these elements, in the same method. Most of those were relaxed by a learned potential and then loosely by DFT, which in a few left the potential's cell as it was.", "In our tests the cohesive energies of 22 transition metals missed by 0.4 eV per atom on average, and a compound carries its elements' errors in proportion.", "The states at the Fermi level are averaged over about 0.1 eV.", "The formation energy is relative to fcc Pd (ferromagnetic in r²SCAN, unlike the real metal; the moments lower that metal by about 10 meV per Pd atom), fcc Pt and fcc Ag.", "Our list of phases has no other structure of this formula, so none was compared.", "r²SCAN can give a metal moments that are too large, or that the real one lacks, and can choose the wrong order."], "caution": "Some of these results are doubtful; see the notes after them.", "structure": {"cell": {"a": 2.767, "c": 28.184}, "sites": [["Pd", "3a", 0, 0, 0], ["Pt", "6c", 0, 0, 0.2515], ["Ag", "3b", 0, 0, 0.5]], "relaxed_in": "r²SCAN", "before_relaxation": {"source": "a calculated one from the Alexandria database", "space_group": "R-3m", "cell": {"a": 2.79, "c": 28.452}, "sites": [["Pd", "3a", 0, 0, 0], ["Pt", "6c", 0, 0, 0.2516], ["Ag", "3b", 0, 0, 0.5]]}}, "values": {"formation_energy_eV_per_atom": -0.045, "energy_above_hull_meV_per_atom": 15, "cohesive_energy_eV_per_atom": 4.63, "band_gap_eV": 0.0, "states_at_fermi_level_per_eV_per_atom": 0.92, "unenhanced_sommerfeld_coefficient_mJ_per_K2_per_mol_of_atoms": 2.16, "density_g_per_cm3": 16.12, "volume_Å3_per_atom": 15.57, "magnetic_order": "ferromagnetic", "kind_of_order_is_decided_in_this_method": false, "net_moment_μB_per_formula_unit": 0.66, "formation_energy_with_spin_orbit_eV_per_atom": -0.041, "band_gap_with_spin_orbit_eV": 0.0, "states_at_fermi_level_with_spin_orbit_per_eV_per_atom": 0.99, "dimensions_of_bonding": 3, "is_polar": false, "nearest_neighbours_Å": {"Ag–Ag": 2.77, "Pd–Pd": 2.77, "Pt–Pt": 2.77}, "neighbours": {"Pd": "6 Pd at 2.77 Å and 6 Pt at 2.81 Å [cuboctahedron]", "Pt": "6 Pt at 2.77 Å, 3 Pd at 2.81 Å and 3 Ag at 2.88 Å [cuboctahedron]", "Ag": "6 Ag at 2.77 Å and 6 Pt at 2.88 Å [cuboctahedron]"}, "lowest_mixture_of_other_formulas": [{"formula": "PtAg", "space_group": "R-3m", "share_of_atoms": 0.4, "formation_energy_eV_per_atom": -0.082, "structure_is_from": "the Materials Project"}, {"formula": "Pd3Pt5", "space_group": "R-3m", "share_of_atoms": 0.4, "formation_energy_eV_per_atom": -0.036, "structure_is_from": "Alexandria"}, {"formula": "Pd2PtAg", "space_group": "Cmmm", "share_of_atoms": 0.2, "formation_energy_eV_per_atom": -0.066, "structure_is_from": "OQMD"}], "energy_above_that_mixture_meV_per_atom": 15}, "notes_on_the_results": {"notes": ["The magnetic order is undecided, since the lowest states are too close to rank with confidence."]}, "run_times": {"relaxation_and_ground_state": ["The learned potential PET-MAD, first guess at the structure, which DFT may not use (4 atoms): 12 s on 4 vCPUs (AMD EPYC).", "r²SCAN single point, 5 runs: from 5 s (4 atoms, 128 k-points, spin-polarised) to 16 s (4 atoms, 1,600 k-points, spin-polarised, light settings) on 4 vCPUs (AMD EPYC), summing to 43 s.", "r²SCAN single point, 2 runs (8 atoms, spin-polarised): 14 s (392 k-points, light settings) and 17 s (1,728 k-points) on 16 vCPUs (AMD EPYC).", "r²SCAN relaxation, 2 runs (4 atoms, 675 k-points, spin-polarised, 4 steps): 13 to 16 s each on 4 vCPUs (AMD EPYC).", "r²SCAN relaxation, 2 runs (spin-polarised): 19 s (4 atoms, 3,456 k-points, 5 steps) and 24 s (8 atoms, 1,728 k-points, 4 steps) on 16 vCPUs (AMD EPYC).", "r²SCAN single point, 2 runs (spin-polarised, light settings): 25 s (8 atoms, 392 k-points) and 57 s (16 atoms, 400 k-points) on 16 vCPUs (AMD EPYC).", "r²SCAN single point with band energies (4 atoms, 3,456 k-points, bands at 338 k-points, spin-polarised): 12 s on 16 vCPUs (AMD EPYC).", "r²SCAN single point with density of states (4 atoms, 2,312 k-points, spin-polarised): 15 s on 16 vCPUs (AMD EPYC).", "r²SCAN+SOC single point with density of states (4 atoms, 2,312 k-points): 29 s on 16 vCPUs (AMD EPYC).", "Together these used 62 vCPU-minutes."]}}